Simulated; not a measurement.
{"material": "amorphous SiO₂/largely crystalline HfO₂ with an oxide layer of 75% Be and 25% Sc", "family": "dipole layers between amorphous silica and largely crystalline hafnia", "design": {"dopant": "Sc", "codopant": "Be", "share": 75}, "added_cations_1e14_per_cm2": {"Be": 5.44, "Sc": 1.81}, "method": "Learned potentials made this structure. NEP89 quenched the two films, and PET-MAD relaxed them, and then, with every mass set to 25 u, melted the middle of the stack at 5000 K, held it at 3200 K for 4.5 ps, cooled it to 1400 K in 9 ps and then to 100 K, and relaxed it. r²SCAN at 500 eV (PAW, Γ point, dipole correction) then relaxed it for up to 12 steps, towards 0.12 eV/Å. Atoms tagged 0 stayed where the potentials put them, and those tagged 2 moved as one body. The undoped stacks' and crystalline oxides' values were calculated beforehand in the DFT code, with the same PAW files. A threshold shift is the vacuum step of a blank, which is the same stack with a layer of HfO₂, less this stack's.", "check_against_measurements": "This method missed its check: for six elements, differences between mean shifts were 0.32 V off, where 0.25 was allowed and predicting no change gives 0.44. That supports a large change's direction, and not its size. The other quantities are unchecked. No measured shift was compared for Be. Measured with Sc alone, in other stacks: −0.05 V for a whole film of its oxide, with fixed charge taken out (Adachi et al., ECS Transactions 11(4), 157, 2007).", "limits": "There is no silicon channel, gate metal or fixed charge, and the layer was put at the interface by hand. The potentials have no explicit long-range electrostatics. PET-MAD's energies favour large dipoles more than r²SCAN's do, so it probably exaggerates differences between layers. The slab's free faces can set its gap. The melt's height is fixed by an assumed volume for each oxide, which the added thickness mostly repeats.", "note": "This is one small glass. Its step scatters from glass to glass by 0.6 to 1.2 V, depending on the layer, so only the mean of many is a prediction. A state's shares are as the DFT code divides it among the atoms, and another division would give other shares.", "zero_of_the_shifts": "The blank only adds HfO₂ to HfO₂, which should shift nothing, yet its vacuum step lies 0.26 ± 0.05 V from that of the stack with no layer, for an unknown cause. So the zero of these shifts is unsure by about that much, and those from the blank were mostly more negative than the measured ones.", "threshold_shift_of_all_cells_V": {"mean": 0.051, "standard_error": 0.065, "cells": 128, "mean_from_the_stack_with_no_layer": 0.316}, "r2SCAN": {"vacuum_step_hafnia_less_silica_eV": -1.096, "slab_gap_eV": 4.222, "highest_filled_state_shares": {"O": 0.95, "Si": 0.02, "Hf": 0.02, "Be": 0.02, "Sc": 0.0}, "lowest_empty_state_shares": {"O": 0.17, "Si": 0.02, "Hf": 0.0, "Be": 0.0, "Sc": 0.81}, "threshold_shift_V": -0.53, "largest_force_left_eV_per_angstrom": 0.046, "dopants": {"Be": {"effective_coordination_number": 3.08, "oxygen_bond_angstrom": 1.568, "share_of_its_oxygens_on_Si": 0.41, "share_of_its_oxygens_on_Hf": 0.65}, "Sc": {"effective_coordination_number": 3.9, "oxygen_bond_angstrom": 2.019, "share_of_its_oxygens_on_Si": 0.44, "share_of_its_oxygens_on_Hf": 0.56}}, "Si_O_Si_bridges": 41, "oxygens_on_one_Si": 14, "O_O_bonds": 0}, "structure_from_the_learned_potentials": {"cell_angstrom": [10.5, 10.5, 28.0], "elements": "O O O Si O Si Si Si O O O O O O Si O Si Si O O O O O O Si O Si O O Si Si Si O Si O O O Si Si O O O O O O O O Si O O O Si O Si O O O O O O Si O Si O Si O Si O Si O Si O O O O O O O Hf O O O O O O Hf Hf Hf O Hf O Hf O O Hf O O O O O O O O O O Hf O O Hf O O O O Hf O Hf Hf O O O O Hf O Hf O O Hf O O O Hf Hf O O Hf Hf Hf Hf O Hf Hf O O Hf Be O O O O Be Be O Be Sc Sc O O O O Be Be", "tags": "10100011111111100111100011000101010111110011101110101110000000100111000011211211212212221111122212121121122211221111222221211221111121222221222111111111111111111", "positions_angstrom": [[3.553, 9.42, 12.116], [4.009, 0.845, 5.956], [1.299, 2.828, 12.687], [4.506, 9.771, 6.071], [3.148, 3.468, 6.423], [2.521, 4.906, 7.019], [3.475, 4.904, 9.96], [8.903, 2.994, 9.499], [1.96, 4.033, 15.037], [10.151, 6.245, 10.676], [5.339, 1.017, 15.031], [6.938, 7.782, 15.048], [2.322, 5.81, 10.677], [10.375, 0.109, 12.18], [5.116, 2.37, 14.127], [4.399, 2.02, 8.316], [7.486, 9.611, 6.262], [3.93, 1.928, 9.905], [3.599, 2.364, 13.589], [2.811, 0.829, 10.308], [7.835, 0.872, 11.593], [7.993, 0.663, 6.121], [10.472, 0.589, 6.505], [8.596, 8.468, 5.848], [5.127, 9.207, 11.569], [7.463, 6.294, 10.581], [9.773, 7.464, 6.404], [3.448, 8.718, 5.359], [9.188, 4.302, 8.533], [2.076, 2.686, 14.144], [3.411, 1.947, 7.018], [8.78, 7.048, 11.136], [0.634, 7.739, 5.514], [10.306, 3.21, 12.214], [2.069, 1.305, 7.676], [1.573, 1.318, 14.865], [1.184, 7.235, 12.587], [8.975, 0.694, 12.771], [1.309, 7.682, 14.119], [7.506, 3.076, 10.361], [2.666, 6.396, 6.311], [0.243, 10.16, 8.901], [9.016, 8.461, 10.271], [3.263, 3.361, 10.308], [9.772, 4.618, 12.712], [9.349, 5.873, 6.331], [5.562, 9.707, 10.068], [1.121, 6.779, 11.064], [1.162, 8.262, 10.248], [8.902, 1.745, 8.399], [5.31, 1.707, 10.712], [9.834, 4.478, 7.044], [4.972, 5.304, 10.424], [6.721, 2.048, 11.4], [10.096, 2.872, 10.619], [1.863, 9.152, 7.2], [10.144, 7.732, 7.98], [6.03, 9.548, 5.489], [9.42, 3.087, 6.239], [0.948, 4.583, 7.193], [9.185, 1.55, 6.799], [3.348, 5.159, 8.377], [5.888, 6.627, 10.407], [7.209, 9.273, 7.825], [2.166, 7.961, 6.085], [5.996, 9.873, 12.719], [10.305, 8.637, 9.31], [6.227, 2.529, 12.909], [1.078, 0.036, 7.561], [4.611, 9.432, 7.668], [5.838, 8.989, 8.623], [5.655, 7.423, 9.011], [9.259, 2.3, 13.18], [3.553, 5.678, 16.612], [1.987, 4.316, 22.588], [2.493, 6.872, 14.829], [7.449, 4.975, 13.845], [4.426, 0.807, 22.638], [10.478, 7.898, 17.104], [8.553, 4.234, 18.229], [2.022, 2.569, 20.632], [0.828, 4.371, 18.956], [1.986, 0.816, 22.585], [7.238, 7.81, 22.589], [8.53, 1.06, 18.257], [5.863, 4.31, 21.115], [0.615, 4.313, 21.113], [8.531, 6.059, 22.213], [3.374, 4.33, 18.758], [7.411, 2.619, 18.605], [3.517, 10.397, 18.25], [2.367, 6.147, 18.557], [3.376, 7.784, 18.785], [4.428, 4.309, 22.639], [5.863, 0.808, 21.116], [9.676, 0.812, 22.641], [1.085, 5.968, 16.843], [2.024, 9.561, 20.631], [5.022, 5.993, 13.963], [9.679, 4.311, 22.638], [9.162, 9.214, 17.78], [0.717, 7.562, 18.91], [9.994, 2.564, 20.823], [5.317, 3.699, 15.042], [6.117, 2.533, 17.157], [8.53, 9.559, 22.214], [10.0, 9.564, 20.825], [4.746, 2.559, 20.825], [7.378, 9.688, 18.478], [3.516, 2.408, 17.153], [7.273, 6.062, 20.63], [9.998, 6.061, 20.819], [10.391, 7.528, 14.916], [4.773, 4.131, 17.267], [6.598, 7.84, 18.893], [10.165, 4.483, 17.022], [8.528, 2.561, 22.216], [4.748, 9.558, 20.823], [7.274, 9.555, 20.632], [7.238, 4.313, 22.586], [1.988, 7.81, 22.582], [4.859, 0.824, 17.231], [2.024, 6.058, 20.626], [6.505, 9.758, 14.621], [0.932, 0.948, 19.026], [4.748, 6.059, 20.822], [0.612, 0.814, 21.115], [6.048, 0.794, 19.01], [0.396, 2.608, 17.118], [6.074, 4.375, 18.97], [8.461, 6.582, 14.532], [1.971, 2.687, 18.509], [9.68, 7.809, 22.635], [6.045, 5.84, 16.816], [0.615, 7.81, 21.11], [5.866, 7.808, 21.116], [3.279, 6.058, 22.211], [3.278, 2.56, 22.214], [4.428, 7.808, 22.639], [7.307, 6.034, 18.339], [3.279, 9.557, 22.213], [7.272, 2.559, 20.633], [7.235, 0.81, 22.586], [4.757, 7.006, 15.476], [8.807, 4.115, 13.849], [6.33, 9.896, 16.775], [1.858, 9.263, 14.02], [8.877, 6.561, 17.07], [9.363, 4.658, 15.248], [1.4, 10.355, 15.12], [5.968, 4.834, 14.161], [5.361, 7.604, 11.577], [3.089, 9.252, 19.158], [10.326, 0.622, 17.478], [1.682, 10.224, 11.393], [8.674, 7.334, 12.706], [8.325, 10.474, 14.082], [0.814, 9.688, 16.393], [4.467, 8.894, 14.747], [3.432, 9.229, 13.677], [2.252, 5.467, 15.621]]}, "structure_after_r2SCAN": {"cell_angstrom": [10.5, 10.5, 28.0], "elements": "O O O Si O Si Si Si O O O O O O Si O Si Si O O O O O O Si O Si O O Si Si Si O Si O O O Si Si O O O O O O O O Si O O O Si O Si O O O O O O Si O Si O Si O Si O Si O Si O O O O O O O Hf O O O O O O Hf Hf Hf O Hf O Hf O O Hf O O O O O O O O O O Hf O O Hf O O O O Hf O Hf Hf O O O O Hf O Hf O O Hf O O O Hf Hf O O Hf Hf Hf Hf O Hf Hf O O Hf Be O O O O Be Be O Be Sc Sc O O O O Be Be", "tags": "10100011111111100111100011000101010111110011101110101110000000100111000011211211212212221111122212121121122211221111222221211221111121222221222111111111111111111", "positions_angstrom": [[3.819, 9.375, 12.056], [4.009, 0.845, 5.956], [1.579, 2.808, 12.56], [4.506, 9.771, 6.071], [3.148, 3.468, 6.423], [2.521, 4.906, 7.019], [3.583, 4.888, 9.946], [9.01, 2.989, 9.482], [2.248, 4.036, 14.914], [10.274, 6.231, 10.572], [5.668, 1.008, 14.922], [7.253, 7.78, 14.908], [2.446, 5.784, 10.685], [10.607, 0.089, 12.053], [5.391, 2.357, 14.039], [4.399, 2.02, 8.316], [7.486, 9.611, 6.262], [4.045, 1.916, 9.92], [3.881, 2.352, 13.498], [2.961, 0.789, 10.326], [8.068, 0.894, 11.481], [7.993, 0.663, 6.121], [10.472, 0.589, 6.505], [8.596, 8.468, 5.848], [5.375, 9.215, 11.534], [7.599, 6.262, 10.492], [9.773, 7.464, 6.404], [3.448, 8.718, 5.359], [9.188, 4.302, 8.533], [2.354, 2.684, 14.013], [3.411, 1.947, 7.018], [8.909, 7.009, 11.086], [0.634, 7.739, 5.514], [10.588, 3.196, 12.083], [2.069, 1.305, 7.676], [1.842, 1.316, 14.729], [1.346, 7.374, 12.417], [9.228, 0.711, 12.636], [1.617, 7.687, 13.954], [7.652, 3.129, 10.368], [2.666, 6.396, 6.311], [0.243, 10.16, 8.901], [9.112, 8.459, 10.294], [3.395, 3.352, 10.329], [10.107, 4.615, 12.592], [9.349, 5.873, 6.331], [5.684, 9.747, 10.034], [1.239, 6.775, 10.948], [1.291, 8.225, 10.093], [8.902, 1.745, 8.399], [5.474, 1.718, 10.657], [9.834, 4.478, 7.044], [5.078, 5.314, 10.392], [6.902, 2.032, 11.326], [10.286, 2.852, 10.506], [1.863, 9.152, 7.2], [10.144, 7.732, 7.98], [6.03, 9.548, 5.489], [9.42, 3.087, 6.239], [0.948, 4.583, 7.193], [9.185, 1.55, 6.799], [3.348, 5.159, 8.377], [6.024, 6.615, 10.372], [7.209, 9.273, 7.825], [2.166, 7.961, 6.085], [6.262, 9.949, 12.62], [10.364, 8.636, 9.294], [6.48, 2.541, 12.828], [1.078, 0.036, 7.561], [4.611, 9.432, 7.668], [5.838, 8.989, 8.623], [5.655, 7.423, 9.011], [9.545, 2.301, 13.069], [3.997, 5.665, 16.382], [2.648, 4.338, 22.389], [2.839, 6.848, 14.55], [7.816, 4.914, 13.808], [5.087, 0.829, 22.439], [10.958, 7.905, 16.957], [9.127, 4.28, 18.012], [2.683, 2.592, 20.433], [1.424, 4.397, 18.754], [2.647, 0.838, 22.386], [7.9, 7.833, 22.39], [9.06, 1.1, 17.931], [6.525, 4.332, 20.916], [1.276, 4.335, 20.914], [9.193, 6.082, 22.014], [3.954, 4.365, 18.582], [7.987, 2.658, 18.384], [4.063, 10.445, 18.114], [2.921, 6.172, 18.335], [3.931, 7.811, 18.53], [5.09, 4.331, 22.44], [6.524, 0.831, 20.917], [10.338, 0.834, 22.442], [1.561, 6.008, 16.653], [2.685, 9.583, 20.432], [5.41, 5.95, 13.773], [10.34, 4.333, 22.439], [9.73, 9.234, 17.732], [1.293, 7.569, 18.726], [10.656, 2.586, 20.624], [5.629, 3.697, 14.918], [6.657, 2.571, 16.964], [9.191, 9.581, 22.015], [10.661, 9.586, 20.626], [5.408, 2.581, 20.626], [7.92, 9.715, 18.289], [4.044, 2.43, 16.966], [7.935, 6.084, 20.43], [10.659, 6.084, 20.62], [10.734, 7.541, 14.788], [5.303, 4.153, 17.08], [7.148, 7.863, 18.716], [10.75, 4.435, 16.804], [9.19, 2.583, 22.017], [5.41, 9.58, 20.624], [7.936, 9.578, 20.433], [7.899, 4.335, 22.386], [2.649, 7.832, 22.383], [5.394, 0.86, 17.09], [2.686, 6.08, 20.427], [6.848, 9.748, 14.495], [1.523, 0.957, 18.843], [5.41, 6.081, 20.624], [1.274, 0.837, 20.916], [6.646, 0.841, 18.827], [0.962, 2.596, 16.973], [6.661, 4.391, 18.779], [8.804, 6.536, 14.508], [2.55, 2.7, 18.329], [10.341, 7.831, 22.436], [6.525, 5.853, 16.63], [1.277, 7.832, 20.911], [6.528, 7.83, 20.917], [3.941, 6.08, 22.012], [3.94, 2.583, 22.015], [5.09, 7.83, 22.44], [7.824, 6.054, 18.138], [3.941, 9.58, 22.014], [7.933, 2.582, 20.434], [7.897, 0.832, 22.386], [5.2, 6.989, 15.274], [9.174, 4.091, 13.75], [6.831, 9.917, 16.61], [2.168, 9.272, 13.862], [9.29, 6.655, 16.827], [9.783, 4.614, 15.127], [1.77, 10.346, 14.956], [6.325, 4.771, 13.988], [5.657, 7.624, 11.572], [3.619, 9.263, 18.958], [10.887, 0.628, 17.309], [1.908, 10.1, 11.394], [8.882, 7.266, 12.659], [8.634, 10.474, 13.956], [1.312, 9.647, 16.244], [4.798, 8.888, 14.648], [3.745, 9.192, 13.599], [2.672, 5.487, 15.414]]}, "run_times": ["melt and quench of 2 cells with the learned potential PET-MAD, 64 runs (161 atoms): 1,920 to 4,810 s each on 4 vCPUs (AMD EPYC, Intel Xeon).", "r²SCAN relaxation, 128 runs (161 atoms): 111 to 1,269 s each on 16 vCPUs (AMD EPYC, Intel Xeon).", "HSE06 single point, 4 runs (161 atoms): 605 to 812 s each on 16 vCPUs (AMD EPYC, Intel Xeon)."]}